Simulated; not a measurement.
{"formula": "ThOs2B2", "space_group": "Fddd", "property": "relaxed structure and formation energy", "method": {"name": "r²SCAN", "program": "our DFT code", "known_error": "On alloys and other crystals with few anions or none in our tests, it missed measured formation enthalpies by 0.05 eV per atom and volumes by 1.5% on average. Its competing phases and elements may have used one too. Put on one zero, their energies agreed within 0.13 meV per atom in nine of ten, but about one magnetic run in fifty ended in another state."}, "notes": ["A learned potential took the relaxation's first steps, and DFT finished it. No distortion of lower symmetry was looked for, except any that an order of spins or orbitals brings, so the crystal may be unstable against one.", "The values with spin–orbit coupling rest on a further run, with no atom moved. All the others leave it out. In our tests on ThN and ThTe, the coupling raised the formation energy by 0.01 eV per atom in our DFT code, but by 0.06 and 0.03 in VASP.", "The hull is built from a list of measured and predicted phases of these elements, in the same method. Most of those were relaxed by a learned potential and then loosely by DFT, which in a few left the potential's cell as it was.", "In our tests the cohesive energies of 22 transition metals missed by 0.4 eV per atom on average, and a compound carries its elements' errors in proportion.", "In our tests the cohesive energies of Th to Cm missed by up to 1 eV per atom.", "The states at the Fermi level are averaged over about 0.1 eV.", "The formation energy is relative to fcc Th, hcp Os and α-rhombohedral B.", "Our list of phases has no other structure of this formula, so none was compared.", "Thorium has no stable isotope, so this crystal is radioactive."], "values": {"formation_energy_eV_per_atom": -0.575, "energy_above_hull_meV_per_atom": 0, "cohesive_energy_eV_per_atom": 7.49, "band_gap_eV": 0.0, "states_at_fermi_level_per_eV_per_atom": 0.27, "unenhanced_sommerfeld_coefficient_mJ_per_K2_per_mol_of_atoms": 0.64, "density_g_per_cm3": 13.89, "volume_Å3_per_atom": 15.16, "magnetic_order": "none", "formation_energy_with_spin_orbit_eV_per_atom": -0.567, "band_gap_with_spin_orbit_eV": 0.0, "states_at_fermi_level_with_spin_orbit_per_eV_per_atom": 0.28, "dimensions_of_bonding": 3, "is_polar": false, "nearest_neighbours_Å": {"Os–B": 2.09, "Th–B": 2.87}, "neighbours": {"Th": "6 B (2 at 2.87 and 4 at 3.08 Å), 10 Os (4 at 3.03, 4 at 3.58 and 2 at 3.67 Å) and 4 Th at 3.78 Å [4 more B at 3.70 Å]", "Os": "4 B (2 at 2.09 and 2 at 2.17 Å), 3 Os (1 at 2.78 and 2 at 2.82 Å) and 5 Th (2 at 3.03, 2 at 3.58 and 1 at 3.67 Å) [OsB₄ tetrahedron, angles 97 to 125°]", "B": "4 Os (2 at 2.09 and 2 at 2.17 Å) and 3 Th (1 at 2.87 and 2 at 3.08 Å)"}, "lowest_mixture_of_other_formulas": [{"formula": "ThOs4B4", "space_group": "P4_2/n", "share_of_atoms": 0.72, "formation_energy_eV_per_atom": -0.483, "structure_is_from": "the Materials Project"}, {"formula": "Th5Os3", "space_group": "P-1", "share_of_atoms": 0.16, "formation_energy_eV_per_atom": -0.37, "structure_is_by_analogy": true}, {"formula": "ThOsB4", "space_group": "I4/mmm", "share_of_atoms": 0.12, "formation_energy_eV_per_atom": -0.632, "structure_is_by_analogy": true}], "energy_above_that_mixture_meV_per_atom": -93}, "structure": {"origin_choice": 2, "cell": {"a": 6.6, "b": 9.075, "c": 10.123}, "sites": [["Th", "8a", 0.125, 0.125, 0.125], ["Os", "16g", 0.125, 0.125, 0.4875], ["B", "16f", 0.125, 0.4418, 0.125]], "relaxed_in": "r²SCAN", "before_relaxation": {"source": "a calculated one from the Materials Project", "space_group": "Fddd", "origin_choice": 2, "cell": {"a": 6.596, "b": 9.082, "c": 10.154}, "sites": [["Th", "8a", 0.125, 0.125, 0.125], ["Os", "16g", 0.125, 0.125, 0.4876], ["B", "16f", 0.125, 0.4418, 0.125]]}}, "notes_on_the_results": {"notes": ["The relaxed crystal is itself among the listed phases, one from the Materials Project, and the Materials Project or the COD lists a sample in its space group.", "No lower state came from starting with parallel spins.", "Its electrons could fill whole bands, but these overlap the next by at least 0.79 eV."]}, "run_times": {"relaxation_and_ground_state": ["Our DFT code, r²SCAN single point, 5 runs (10 atoms): from 12 s (4×4×4 k-mesh, spin-polarised) to 24 s (576 k-points) on 4 vCPUs (AMD EPYC), summing to 86 s.", "Our DFT code, r²SCAN relaxation, 2 runs (10 atoms): 14 s (256 k-points, 6 steps) and 16 s (576 k-points, 5 steps) on 16 vCPUs (AMD EPYC).", "Our DFT code, r²SCAN single point with band energies (10 atoms, 7×7×7 k-mesh, bands at 254 k-points): 14 s on 16 vCPUs (AMD EPYC).", "Our DFT code, r²SCAN single point with density of states (10 atoms, 5×5×5 k-mesh, 10×10×10 k-mesh for the density of states): 9 s on 16 vCPUs (AMD EPYC).", "Our DFT code, r²SCAN+SOC single point with density of states (10 atoms, 5×5×5 k-mesh, 10×10×10 k-mesh for the density of states): 24 s on 16 vCPUs (AMD EPYC).", "Together these used 26 vCPU-minutes."]}}